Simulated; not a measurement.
{"formula": "Sc4CoNi2Pd", "space_group": "R-3m", "property": "relaxed structure and formation energy", "method": {"name": "r²SCAN", "program": "dft", "known_error": "On magnetic metals in our tests, it missed measured formation enthalpies by 0.08 eV per atom and volumes by 2% on average. Its competing phases and elements may have used any of our builds. Put on one zero, their energies agreed within 0.13 meV per atom in nine of ten, but about one magnetic run in fifty ended in another state."}, "notes": ["A learned potential took the relaxation's first steps, and DFT finished it. No distortion of lower symmetry was looked for, except any that an order of spins or orbitals brings, so the crystal may be unstable against one.", "The hull is built from a list of measured and predicted phases of these elements, in the same method. Most of those were relaxed by a learned potential and then loosely by DFT, which in a few left the potential's cell as it was.", "In our tests the cohesive energies of 22 transition metals missed by 0.4 eV per atom on average, and a compound carries its elements' errors in proportion.", "The states at the Fermi level are averaged over about 0.1 eV.", "A label such as Sc1 counts that element's sites, in the structure's order.", "Our list of phases has no other structure of this formula, so none was compared.", "r²SCAN puts the magnetic metals Cr, Fe and Co too low in energy beside many of their compounds, so one that has been made can seem unstable, most of all where that element is among its competing phases. In our tests, the formation energies of CoSb, Co₂P, Zr₂Co, HfCo₂, FeGe, FeSi and Cr₃Si lay about 0.1 to 0.2 eV per atom above measured ones, but those of Pt's alloys with Cr or Fe (CrPt₃, FePt, FePt₃ and Fe₃Pt) lay about as far below.", "r²SCAN can give a metal moments that are too large, or that the real one lacks, and can choose the wrong order."], "structure": {"cell": {"a": 4.513, "c": 22.099}, "sites": [["Sc", "6c", 0, 0, 0.1221], ["Sc", "6c", 0, 0, 0.3722], ["Co", "3a", 0, 0, 0], ["Ni", "6c", 0, 0, 0.2507], ["Pd", "3b", 0, 0, 0.5]], "relaxed_in": "r²SCAN", "before_relaxation": {"source": "a calculated one from the Alexandria database", "space_group": "R-3m", "cell": {"a": 4.531, "c": 22.084}, "sites": [["Sc", "6c", 0, 0, 0.1208], ["Sc", "6c", 0, 0, 0.3714], ["Co", "3a", 0, 0, 0], ["Ni", "6c", 0, 0, 0.2504], ["Pd", "3b", 0, 0, 0.5]]}}, "values": {"formation_energy_eV_per_atom": -0.526, "energy_above_hull_meV_per_atom": 25, "cohesive_energy_eV_per_atom": 4.81, "band_gap_eV": 0.0, "states_at_fermi_level_per_eV_per_atom": 0.49, "unenhanced_sommerfeld_coefficient_mJ_per_K2_per_mol_of_atoms": 1.14, "density_g_per_cm3": 5.91, "volume_Å3_per_atom": 16.24, "magnetic_order": "antiferromagnetic", "kind_of_order_is_decided_in_this_method": true, "net_moment_μB_per_formula_unit": 0.0, "dimensions_of_bonding": 3, "is_polar": false, "nearest_neighbours_Å": {"Sc–Ni": 2.69, "Sc–Co": 2.7, "Sc–Pd": 2.79}, "neighbours": {"Sc1": "1 Co at 2.70 Å, 4 Ni (3 at 2.75 and 1 at 2.84 Å), 3 Pd at 2.79 Å and 6 Sc (3 at 3.19 and 3 at 3.27 Å)", "Sc2": "4 Ni (1 at 2.69 and 3 at 2.78 Å), 3 Co at 2.74 Å, 1 Pd at 2.82 Å and 6 Sc (3 at 3.12 and 3 at 3.19 Å)", "Co": "8 Sc (2 at 2.70 and 6 at 2.74 Å) and 6 Ni at 3.18 Å", "Ni": "8 Sc at 2.69 to 2.84 Å, 3 Co at 3.18 Å and 3 Pd at 3.20 Å", "Pd": "8 Sc (6 at 2.79 and 2 at 2.82 Å) and 6 Ni at 3.20 Å"}, "lowest_mixture_of_other_formulas": [{"formula": "ScNi", "space_group": "Pm-3m", "share_of_atoms": 0.5, "formation_energy_eV_per_atom": -0.466, "structure_is_from": "the Materials Project"}, {"formula": "Sc2CoPd", "space_group": "P4/mmm", "share_of_atoms": 0.5, "formation_energy_eV_per_atom": -0.637, "structure_is_from": "Alexandria"}], "energy_above_that_mixture_meV_per_atom": 25}, "notes_on_the_results": {"notes": ["The formation energy is relative to hcp Sc (ferromagnetic in r²SCAN, unlike the real metal; the moments lower that metal by about 40 meV per Sc atom), ferromagnetic fcc Co (lower in r²SCAN than its usual form), ferromagnetic fcc Ni and fcc Pd (ferromagnetic in r²SCAN, unlike the real metal; the moments lower that metal by about 10 meV per Pd atom)."]}, "run_times": {"relaxation_and_ground_state": ["The learned potential PET-OMat, first guess at the structure, which DFT may not use (8 atoms): 10 s on 4 vCPUs (AMD EPYC).", "r²SCAN single point, 3 runs (8 atoms): from 8 s (392 k-points, light settings) to 13 s (392 k-points, spin-polarised, light settings) on 4 vCPUs (AMD EPYC), summing to 31 s.", "r²SCAN single point, 5 runs (spin-polarised): from 10 s (16 atoms, 196 k-points, light settings) to 26 s (16 atoms, 432 k-points) on 16 vCPUs (AMD EPYC), summing to 97 s.", "r²SCAN relaxation, 2 runs (spin-polarised): 15 s (8 atoms, 338 k-points, 5 steps) and 37 s (16 atoms, 432 k-points, 4 steps) on 16 vCPUs (AMD EPYC).", "r²SCAN single point with band energies (16 atoms, 432 k-points, bands at 104 k-points, spin-polarised): 42 s on 16 vCPUs (AMD EPYC).", "Together these used 54 vCPU-minutes."]}}